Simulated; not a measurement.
{"property": "capture of carriers at a defect's level", "host": "Hf₀.₅Zr₀.₅O₂ in hafnia's polar orthorhombic form, with Hf and Zr in alternate (001) planes", "formula": "HfZrO4", "space_group": "Pc", "defect": "Ta on a site of Hf next to Y on a site of Zr", "symbol": "Ta_Hf–Y_Zr", "level": "(+1/0)", "series": ["Capture at the levels of Ta_Hf–Y_Zr in Hf₀.₅Zr₀.₅O₂ in hafnia's polar orthorhombic form, with Hf and Zr in alternate (001) planes", "Capture at the (+1/0) level of Ta_Hf in Hf₀.₅Zr₀.₅O₂ in hafnia's polar orthorhombic form, with Hf and Zr in alternate (001) planes, alone and with a neighbouring defect", "Capture at the (+1/0) level of Y_Zr in Hf₀.₅Zr₀.₅O₂ in hafnia's polar orthorhombic form, with Hf and Zr in alternate (001) planes, alone and with a neighbouring defect"], "method": "Every value is calculated by DFT, and not measured, in our plane-wave PAW DFT code. Each is under its method's name: the screened hybrid HSE06; DD-r²SCAN, which is r²SCAN with a share of 1/ε∞ = 0.205 of unscreened exact exchange; the middle-range hybrid HISS; or plain r²SCAN, whose gap is too narrow. The cell has 144 sites, on r²SCAN's lattice, with one mean-value k-point and smooth cutoffs centred on 510 eV (HSE06 and HISS) and 540 eV (DD-r²SCAN and r²SCAN). Each charge's start came from a search of many sites, shapes and spins in r²SCAN and HSE06, on an earlier build. HSE06 relaxed those starts. To find two states that a downhill path joins, one charge's structure is then given the other charge and relaxed. Each method relaxed both states at those spins, and followed each along the line through the minima, with closed shells kept unpolarised. Lower electronic states were searched for at both minima's structures, and not at the other points. The points take a looser SCF tolerance than the default, which moved a test's energy by under 0.2 meV. Where the carrier leaves its orbital on the defect, the difference of the two curves is extended as a straight line. Levels have Kumagai and Oba's correction (Phys. Rev. B 89, 195205), and count from that method's own band edges. The ions beyond the cell are added, as a second vibration that a point charge displaces, to the relaxation energies, Huang–Rhys factors, light, barriers and cross-sections. Cross-sections follow Alkauskas, Yan and Van de Walle (Phys. Rev. B 90, 075202), on each method's anharmonic curves. All take HSE06's electron–phonon coupling with the bands within 26 meV of the edge, uncorrected for the cell's charge, and a point charge's Sommerfeld factor at HSE06's harmonic mean mass. That analysis is by our own code. There is no spin–orbit coupling, dispersion term, vibrational entropy or narrowing of the gap by vibrations.", "lab_check": {"result": "This kind missed most of the marks that were set before it was compared with measurements. Only its levels passed. The figures are HSE06's, mostly for Si, Ge and GaN, and no gate oxide or silicon nitride was checked.", "levels": "Passed in HSE06 and DD-r²SCAN, and missed in the other two. 55 of 57 were found, and missed by 0.13 eV on average (10% of the gap), and by up to 0.67. DD-r²SCAN's missed by 0.13, HISS's by 0.18 and r²SCAN's by 0.28. Differences within a host missed by 0.14 eV, which is 90% of their mean size, though those over 0.2 eV had the right sign in 93% of pairs. The only three in oxides (Ga₂O₃ and ZnO) were all about 0.4 eV too shallow (34 to 71% of their depth). HSE06's gaps of GaN and AlN are 8% too narrow, and the other hybrids' 5 to 16% too wide. Oxides' gaps may be further off.", "relaxation_energies": "Missed. 20 were too large by 0.17 eV on average (53% of the measured mean), as an offset and not a factor, and the other hybrids' were larger still. In GaN about 0.07 eV of that comes from how the measured ones are defined. Changes within a host were good to 28%, and those over 0.1 eV had the right sign in 96% of pairs. Ten phonon energies were 37% too low, largely as they leave out the ions beyond the cell.", "light": "Missed. All 16 energies were too low, by 0.45 eV on average (17%; DD-r²SCAN's missed by 12% and HISS's by 11%) and by up to 1.3 in ZnO, though changes over 0.2 eV within a host all had the right sign. Ten widths in GaN were within 11% on average, but their order was unreliable.", "cross_sections": "Missed badly. 30 of 44 got a value. The 16 that release under three times their relaxation energy were off by a median factor of 10, and by up to 10⁵. The other 14 were off by a median factor of about 6,000, and by up to 10¹⁰ or more, nearly all too low, as were all 7 at attractive centres.", "barriers": "Missed. The cross-sections' own had a value for only 11, which missed by 0.02 eV on average, or as much as their size. Of the 16 classical barriers on the curves, 8 were under 0.1 eV, and the rest were 0.12 to 2.3 eV. So a high barrier or a small cross-section here doesn't show that the real capture is slow."}, "known_error": "A random sample, of 69 levels of 25 defects, was repeated in HSE06 in a cell about twice as large, at one k-point. In gaps over 2 eV the levels moved by 0.3% of the gap on average, the relaxation energies by 1.5% of their mean and the barriers by 5% of theirs. In narrower gaps those were 1.3%, 7% and 27%, the last mostly in a few cases. Cross-sections typically moved under twofold, but at worst by over 10⁵ (in Ge). By the later, fuller set of those repeats, about one in nine distances between the minima, and one in seven Huang–Rhys factors, moved by 10% or more. Searching 26 crossings in all coordinates changed their barriers by about 20% of their mean, and lowered 5 by over 0.1 eV. In a small cell, VASP's HSE06 repeated 172 sums of the two relaxation energies to 0.3% of their mean in the wider gaps, and to 0.5% in the narrower. In one more it ended in another electronic state, and was 55% higher. A barrier that rests on an extended curve is rough. Searching 61 defects again, with three times the random moves, found a lower state at 7 of their 183 stable charges (4%).", "definitions": "Q is the mass-weighted distance along the straight line from the higher charge's minimum (x = 0) to the lower's (x = 1). A charge's relaxation energy is its energy at the other's structure above its own minimum. Its phonon energy is from the cell's curvature along Q about that minimum, and its Huang–Rhys factor counts the phonons in its relaxation. A barrier on the curves is the least classical energy at which the two states meet, with the carrier at its band's edge. Tunnelling or a crossing off the line can make a real activation energy far lower, and a repulsive centre's field adds to it. Marcus's is (released − λ)²/4λ, for the mean relaxation energy λ, where the two are within twofold. A capture is inverted if it releases more than the final charge's relaxation energy. Light's energies are vertical ones, between the level and that band's edge. They're given where they lie in the gap and both charges keep the carrier on the defect, and don't show that it glows. A width is at half height, for a Gaussian. It takes one vibration along the line for all those in the cell, and so is narrower than they would give wherever soft and stiff ones both take part. A cross-section is for direct capture by many phonons alone, into one final structure, and is the coefficient over √(3kT/m), with the density-of-states mass. It leaves out capture through excited or hydrogen-like states, other vibrations, Auger capture and light, so a real one can be far larger. The carrier is taken to be in its band, though many oxides trap holes by themselves. A host's atom between the sites, with an empty site beside it, has sometimes just swung aside by about 1 Å, with its bonds whole. A small v is a vacancy.", "notes_with_values_in_HSE06_unless_they_name_another_method": ["In this host HSE06 traps a hole with no defect, about 0.35 eV from its band's edge. So a defect binds one only by as much as its level is deeper than that.", "Some of these results are doubtful; see the notes after them."], "band_gap_eV": {"HSE06": 5.62, "DD-r²SCAN": 6.33, "HISS": 6.49, "r²SCAN": 4.47}, "level_above_valence_band_eV": {"HSE06": 0.49, "DD-r²SCAN": 0.86, "HISS": 0.96, "r²SCAN": -0.08}, "distance_between_the_minima_u½Å": {"HSE06": 3.01, "DD-r²SCAN": 3.16, "HISS": 3.32, "r²SCAN": 2.37}, "longest_move_of_an_atom_Å": {"HSE06": 0.16, "DD-r²SCAN": 0.15, "HISS": 0.17, "r²SCAN": 0.15}, "part_of_each_relaxation_energy_from_ions_beyond_the_cell_eV": 0.29, "states": [{"charge": 1, "net_spin_μB": 1, "structure_in_HSE06": "One Ta lies on a 7-fold site of Hf, with 7 O at 1.92 to 2.26 Å. One Y lies on a 7-fold site of Zr, with 8 O at 2.18 to 3.02 Å. Those two atoms are 3.70 Å apart.", "relaxation_is_a_rough_one_from_an_extended_curve_in": "HSE06, DD-r²SCAN, HISS and r²SCAN", "relaxation_energy_eV": {"HSE06": 0.97, "DD-r²SCAN": 1.11, "HISS": 1.32, "r²SCAN": 0.75}, "phonon_energy_meV": {"HSE06": 28, "DD-r²SCAN": 28, "HISS": 28, "r²SCAN": 22}, "Huang_Rhys_factor": {"HSE06": 28.0, "DD-r²SCAN": 33.0, "HISS": 40.0, "r²SCAN": 25.0}}, {"charge": 0, "net_spin_μB": 0, "structure_in_HSE06": "One Ta lies on a 7-fold site of Hf, with 7 O at 1.92 to 2.25 Å. One Y lies on a 7-fold site of Zr, with 8 O at 2.19 to 3.05 Å. Those two atoms are 3.73 Å apart.", "relaxation_energy_eV": {"HSE06": 1.34, "DD-r²SCAN": 1.35, "HISS": 1.43, "r²SCAN": 0.91}, "phonon_energy_meV": {"HSE06": 31, "DD-r²SCAN": 30, "HISS": 30, "r²SCAN": 31}, "Huang_Rhys_factor": {"HSE06": 37.0, "DD-r²SCAN": 38.0, "HISS": 41.0, "r²SCAN": 24.0}}], "electron_capture": {"reaction": "Ta_Hf–Y_Zr(+1) + e⁻ → Ta_Hf–Y_Zr(0)", "centre": "attractive", "energy_released_eV": {"HSE06": 5.13, "DD-r²SCAN": 5.47, "HISS": 5.54, "r²SCAN": 4.55}, "barrier_rests_on_an_extended_curve_in": "r²SCAN", "barrier_on_the_curves_eV": {"DD-r²SCAN": "over 2.5", "HISS": "over 2.5"}, "Marcus's_barrier_eV": {"HSE06": "over 2.5", "DD-r²SCAN": "over 2.5", "HISS": "over 2.5", "r²SCAN": "over 2.5"}, "emitted_light_eV": {"HSE06": 3.8, "DD-r²SCAN": 4.12, "HISS": 4.11, "r²SCAN": 3.63}, "its_width_at_0_K_eV": {"HSE06": 0.58, "DD-r²SCAN": 0.56, "HISS": 0.56, "r²SCAN": 0.53}, "doubts_on_the_cross_section": "In HSE06 the capture releases over three times its relaxation energy, where one vibration gives far too little, and other routes usually take over. The coupling along the line is very weak, as it is where symmetry forbids it, so other vibrations, or a band just past the edge, may carry the capture. An attractive centre often captures much faster through its hydrogen-like states.", "direct_multiphonon_cross_section_at_300_K_cm²": {"HSE06": "under 1e-24", "DD-r²SCAN": "under 1e-24", "HISS": "under 1e-24", "r²SCAN": "under 1e-24"}, "in_HSE06": {"coupling_eV_per_u½Å": 0.0033, "coupling_taken_at": "Ta_Hf–Y_Zr(+1)", "Sommerfeld_factor_at_300_K": 9.2}}, "hole_capture": {"reaction": "Ta_Hf–Y_Zr(0) + h⁺ → Ta_Hf–Y_Zr(+1)", "centre": "neutral", "energy_released_eV": {"HSE06": 0.49, "DD-r²SCAN": 0.86, "HISS": 0.96, "r²SCAN": -0.08}, "barrier_rests_on_an_extended_curve_in": "HSE06, DD-r²SCAN, HISS and r²SCAN", "barrier_on_the_curves_eV": {"HSE06": 0.08, "DD-r²SCAN": 0.02, "HISS": 0.03}, "Marcus's_barrier_eV": {"HSE06": 0.1, "DD-r²SCAN": 0.03, "HISS": 0.03, "r²SCAN": 0.25}, "absorbed_light_that_frees_the_carrier_eV": {"HSE06": 1.82, "DD-r²SCAN": 2.21, "HISS": 2.39, "r²SCAN": 0.84}, "doubts_on_the_cross_section": "A value over 1.7e-14 cm² passes what s-wave scattering allows at 300 K, so it only shows that the capture is very fast.", "direct_multiphonon_cross_section_at_300_K_cm²": {"HSE06": 3.2e-15, "DD-r²SCAN": 3e-14, "HISS": 1.9e-14, "r²SCAN": 2.5e-18}, "its_range_among_the_hybrids_in_decades": 1.0, "in_HSE06": {"coupling_eV_per_u½Å": 0.041, "coupling_taken_at": "Ta_Hf–Y_Zr(+1)", "Sommerfeld_factor_at_300_K": 1.0, "coefficient_at_300_K_cm³_per_s": 2.4e-08, "cross_section_cm²": {"150 K": 2e-15, "450 K": 4.2e-15}, "its_activation_energy_near_300_K_eV": 0.02}}, "agreement_between_methods": {"the_level_lies": {"in the gap's lower half": "HSE06, DD-r²SCAN and HISS", "outside the gap": "r²SCAN"}, "the_lower_barrier_on_the_curves_is": {"the hole's": "HSE06, DD-r²SCAN, HISS and r²SCAN"}, "the_electron's_capture_is": {"inverted": "HSE06, DD-r²SCAN, HISS and r²SCAN"}, "the_hole's_capture_is": {"not inverted": "HSE06, DD-r²SCAN, HISS and r²SCAN"}, "range_of_λ_among_the_hybrids_as_percent_of_its_mean": 18}, "atoms_in_HSE06": {"orbital_that_takes_the_carrier": "By Löwdin's projections at x = 0.5 and one k-point, which can make like atoms differ, it has 50% on O13 (mostly p), 22% on O15 (mostly p) and 6% on O14 (mostly p), and 8% on the half of the atoms that is furthest from the defect.", "bonds_and_near_distances_that_change_most_Å_from_+1_to_0": ["O13–O15 2.39 → 2.68", "O15–Hf3 2.287 → 2.133", "O13–Hf2 2.115 → 1.999", "O13–Y1 2.374 → 2.268", "O16–Hf2 2.138 → 2.234", "O13–Hf1 2.165 → 2.075", "Zr1–O4 2.325 → 2.397"], "columns": "atom | place at x = 0, in Å from the defect's middle | move to x = 1, in Å | moments at x = 0 and 1, in μB | Bader charges likewise", "nearest_atoms": ["Ta1 | 0.15 -1.34 -1.26 | 0.01 0.00 0.00 | 0.00 0.00 | 3.10 3.10", "Y1 | -0.15 1.34 1.26 | 0.00 -0.02 0.06 | 0.01 0.00 | 2.28 2.28", "O1 | -0.71 0.23 -1.94 | 0.00 -0.01 0.01 | 0.00 0.00 | -1.32 -1.32", "O2 | 0.67 -0.48 0.40 | 0.01 0.00 0.00 | 0.00 0.00 | -1.33 -1.33", "O3 | 1.12 -2.64 -2.48 | 0.01 -0.01 -0.01 | 0.00 0.00 | -1.35 -1.35", "O4 | -1.17 -2.33 -0.05 | 0.01 0.00 0.00 | 0.00 0.00 | -1.36 -1.36", "O5 | 1.85 -0.35 -1.95 | 0.01 -0.01 -0.01 | 0.00 0.00 | -1.35 -1.36", "O6 | 1.23 2.41 2.62 | 0.02 0.01 0.00 | 0.00 0.00 | -1.40 -1.40", "O7 | -1.44 -2.31 -2.50 | 0.01 0.00 -0.01 | 0.00 0.00 | -1.37 -1.37", "O8 | 1.40 -2.75 -0.01 | 0.01 0.00 0.00 | 0.00 0.00 | -1.37 -1.37", "O9 | -1.31 2.79 -0.03 | 0.00 -0.01 0.01 | 0.00 0.00 | -1.40 -1.40", "O10 | -2.02 0.30 0.49 | -0.02 0.00 0.02 | 0.01 0.00 | -1.36 -1.37", "O11 | 1.45 2.42 -0.02 | 0.01 0.00 0.01 | 0.00 0.00 | -1.39 -1.39", "O12 | -1.47 2.72 2.62 | -0.01 0.03 0.00 | 0.00 0.00 | -1.39 -1.39", "O13 | -0.94 0.20 3.19 | 0.12 0.10 0.05 | 0.62 0.00 | -0.97 -1.39", "O14 | 1.72 -0.26 3.00 | 0.10 -0.02 0.01 | 0.05 0.00 | -1.38 -1.39", "Hf1 | -2.55 1.46 3.90 | 0.05 -0.10 -0.04 | -0.01 0.00 | 2.77 2.78", "Zr1 | -2.81 -1.34 1.26 | -0.04 0.02 0.05 | 0.00 0.00 | 2.73 2.73", "Hf2 | 0.18 -1.47 3.86 | -0.04 0.12 -0.02 | 0.00 0.00 | 2.78 2.77", "O15 | -3.27 -0.29 3.10 | -0.15 -0.03 0.00 | 0.24 0.00 | -1.24 -1.38", "O16 | 1.40 -2.71 5.09 | 0.00 0.01 0.00 | 0.00 0.00 | -1.39 -1.39", "O17 | -5.98 0.33 3.12 | -0.06 0.00 -0.01 | 0.01 0.00 | -1.38 -1.38", "Hf3 | -5.14 -1.37 3.85 | 0.00 0.02 -0.02 | 0.01 0.00 | 2.78 2.78"]}, "curves_in_HSE06": {"columns": "x | Q in u½Å | the cell's energy in eV above its own minimum, of Ta_Hf–Y_Zr(+1) | of Ta_Hf–Y_Zr(0). Brackets mark a point that the curve leaves out, as one charge's electrons are changing their state there or before it, and a dash one that wasn't obtained.", "points": ["-1.68 | -5.05 | 2.616 | 7.499", "-1.25 | -3.76 | 1.410 | 5.295", "-0.83 | -2.50 | 0.610 | 3.507", "-0.42 | -1.26 | 0.152 | 2.109", "0.00 | 0.00 | 0.000 | 1.049", "0.25 | 0.75 | 0.049 | 0.591", "0.50 | 1.51 | 0.191 | 0.264", "0.75 | 2.26 | 0.398 | 0.066", "1.00 | 3.01 | (0.585) | 0.000", "1.36 | 4.11 | (0.708) | 0.142", "1.75 | 5.27 | – | 0.603", "2.14 | 6.44 | – | 1.405", "2.54 | 7.65 | – | 2.606"]}, "host_crystal": {"primitive_cell_Å": ["0.0000 5.0511 0.0000", "-0.0077 0.0000 5.0781", "5.2654 0.0000 -0.0080"], "supercell_matrix": [[-2, 1, -1], [1, -2, -1], [-1, -2, 1]], "nearest_image_Å": 12.5, "means_over_directions_in_r²SCAN": {"optical_permittivity": 4.88, "static_permittivity": 23.6, "mean_longitudinal_optical_phonon_meV": 83}, "masses_of_one_band_and_valley_in_HSE06": {"electron": {"density_of_states": 1.8, "harmonic_mean": 1.8}, "hole": {"density_of_states": 2.5, "harmonic_mean": 1.7}}}, "notes_on_the_results": {"notes_with_values_in_HSE06_unless_they_name_another_method": ["The search for starts, in HSE06 or r²SCAN, met a state well under its own lowest Ta_Hf–Y_Zr(+1), at this charge or another, in which the host had rearranged further or another defect had formed. That state wasn't taken as a start.", "In r²SCAN the level lies outside the gap, so one of the two charges would give up its carrier to a band.", "With no defect, this host traps two holes in HSE06 as an O–O bond, and this level is little deeper than that, if at all. "]}, "run_times": ["HSE06 relaxation and search for lower electronic states in our DFT code, 3 runs (144 atoms): 28 to 36 s each on one H100.", "HSE06 in our DFT code: both charges' relaxations, the points of both curves, and the searches for lower electronic states (144 atoms): 269 s on one H100.", "HSE06 relaxation of the perfect supercell, and band edges in the primitive cell, in our DFT code (144 atoms): 24 s on one H200.", "HSE06 electron–phonon couplings with the band edges in our DFT code (144 atoms): 105 s on one H100.", "DD-r²SCAN in our DFT code: both charges' relaxations, the points of both curves, and the searches for lower electronic states (144 atoms): 299 s on one H100.", "DD-r²SCAN relaxation of the perfect supercell, and band edges in the primitive cell, in our DFT code (144 atoms): 24 s on one H200.", "HISS in our DFT code: both charges' relaxations, the points of both curves, and the searches for lower electronic states (144 atoms): 318 s on one H100.", "HISS relaxation of the perfect supercell, and band edges in the primitive cell, in our DFT code (144 atoms): 34 s on one H200.", "r²SCAN in our DFT code: both charges' relaxations, the points of both curves, and the searches for lower electronic states (144 atoms): 1,232 s on 32 vCPUs (AMD EPYC 9755).", "r²SCAN relaxation of the perfect supercell, and band edges in the primitive cell, in our DFT code (144 atoms): 17 s on 32 vCPUs (AMD EPYC)."]}